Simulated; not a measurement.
{"material": "GaS on PbI₂", "family": "stacked monolayers of unlike semiconductors", "design": {"first": "PbI2", "second": "GaS"}, "method": "VASP, version 6.6.1. Each free sheet is relaxed in r²SCAN+rVV10 within its structure type, after a rough relaxation in PBEsol. Its band edges against the vacuum are HSE06's, plus the shift that spin–orbit coupling gives them in r²SCAN. A common cell of the two, strained by up to about 3% and relaxed in r²SCAN+rVV10, gives the binding energy, the spacing, and the dipole that joining makes, which is added to the free sheets' offsets.", "check_against_measurements": {"summary": "No barrier for electrons was scored against a measurement in this family. Five between dichalcogenides of Mo, W or Pt were missed by 0.07 eV on average (Baranowski 2017, Li 2021, Catanzaro 2023, Zhao 2024, Zhang 2025). The one that was found for another sheet, from MoS₂ into BN, is converted from two measurements for holes that disagree (Xing 2020, Huberich 2026), and the calculation is 1.3 eV under their mean. The barrier for holes failed its check, mostly through doubtful measurements that it missed by up to 2.8 eV, as from WSe₂ into SnS₂ (Zribi 2019). It was 0.4 to 0.5 eV too small into BN from three dichalcogenides (Ulstrup 2019, Sushko 2020, Magorrian 2022), and 0.4 too large from MoSe₂ into PbI₂ (Xiao 2020). From WS₂ into GaS it is 0.97 eV, against 0.58 for stoichiometric GaS and 0.92 for a sulphur-poor film (Lu 2021). The least change below is a guess from those misses. No binding energy was checked.", "properties": {"barrier for electrons": {"bar": "unchecked", "least_change_taken_as_resolved": "0.6 eV"}}, "failed": {"barrier for holes": "an error in a change of 1.12 eV, against a bar of 0.35 and 1.07 for predicting no change, mostly through three doubtful measurements among nine"}}, "no_result": "The search for the sheets' spacing did not settle.", "run_times": ["r²SCAN+rVV10 relaxation of a free sheet in VASP, on 7×7 k-points (3 atoms): 337 s on 16 vCPUs (AMD EPYC).", "r²SCAN and HSE06 bands of a free sheet in VASP, on 12×12 k-points (3 atoms): 178 s on 16 vCPUs (Intel Xeon).", "r²SCAN bands of a free sheet with spin–orbit coupling in VASP, on 24×24 k-points (3 atoms): 271 s on 16 vCPUs (AMD EPYC).", "r²SCAN+rVV10 relaxation of a free sheet in VASP, on 9×9 k-points (4 atoms): 364 s on 16 vCPUs (AMD EPYC).", "r²SCAN and HSE06 bands of a free sheet in VASP, on 18×18 k-points (4 atoms): 616 s on 16 vCPUs (AMD EPYC).", "r²SCAN bands of a free sheet with spin–orbit coupling in VASP, on 36×36 k-points (4 atoms): 1,015 s on 16 vCPUs (AMD EPYC).", "a step, with no result: 4,567 s on 16 vCPUs (AMD EPYC)."]}